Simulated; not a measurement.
{"formula": "C14H14CoN8O2", "space_group": "P2_1/c", "property": "one free layer's structure and bands, and the energy to peel it off the crystal", "method": {"name": "r²SCAN+rVV10, with HSE06 for the gap that is marked so", "program": "dft", "known_error": "Layers with moments or a Hubbard U are all but untested against measurement, and in our tests of r²SCAN+rVV10 on others its exfoliation energies lay within the wide scatter of measurements for three crystals and 35% under the one measurement for a fourth, the gaps of 11 monolayers were on average a fifth narrower than tunnelling spectra give on a substrate (which itself narrows them), and the ionisation energies of three dichalcogenides were within 0.15 eV of the usual values on a substrate, so that with the narrow gaps their affinities came out 0.4 to 0.6 eV too large, while wide-gap BN's ionisation energy was 1.5 eV too small. Those tests were all without HSE06."}, "notes": ["The layer's values leave out spin–orbit coupling.", "The free layer keeps the order of spins that it has within the crystal, and no other was tried.", "The shortest contact between the crystal's layers is O–H.", "The layer was relaxed with about 14 Å of vacuum between its images, keeping its symmetry, and wasn't tested for distortions or unstable vibrations. Its cell is converged to about 0.3% by its stress, with any steps made between relaxations in fixed cells.", "The space group and the ground state are the bulk crystal's, as are the sizes of the errors in the later notes, though their warnings about the method hold for the layer too.", "The remaining notes are on the crystal's structure and ground state.", "r²SCAN makes azides too stable beside N₂. So an azide can seem stable though the real one would release energy by giving off N₂.", "Without a U, the gap in r²SCAN+rVV10 of a compound with moments on an open d shell can be several times too narrow.", "r²SCAN+rVV10 can choose the wrong magnetic order, or give one to a crystal that really has none."], "caution": "Some of these results are doubtful; see the notes after them.", "values": {"exfoliation_energy_meV_per_Å2": 20.7, "exfoliation_energy_meV_per_atom": 17, "layer_band_gap_eV": 1.19, "layer_gap_is_direct": true, "layer_valence_top_at": "Γ", "layer_conduction_bottom_at": "Γ", "layer_band_gap_hse06_eV": 2.78, "layer_ionisation_energy_eV": 5.41, "layer_electron_affinity_eV": 4.22, "layer_magnetic_order": "antiferromagnetic", "layer_thickness_between_outermost_nuclei_Å": 10.62, "layer_strain_when_freed_percent": {"least": -0.3, "greatest": 0.0}, "layer_spacing_in_the_crystal_Å": 11.45, "shortest_contact_between_layers_Å": 2.35}, "structure": {"free_layer": {"layer_group_in_its_standard_setting": "p2_1/b11", "cell": {"a": 7.78, "b": 8.318, "gamma": 90.0}, "columns": ["element", "x", "y", "height_Å", "moment_within_its_sphere_μB"], "atoms": [["Co", 0.0, 0.5, 0.0, 2.47], ["Co", 0.5, 0.0, 0.0, -2.47], ["C", 0.1966, 0.9883, -4.494, 0.0], ["C", 0.6966, 0.5117, -4.494, 0.0], ["C", 0.1372, 0.8166, -4.397, 0.0], ["C", 0.6372, 0.6834, -4.397, 0.0], ["C", 0.145, 0.2715, -3.748, 0.0], ["C", 0.645, 0.2285, -3.748, 0.0], ["C", 0.125, 0.1072, -3.514, 0.0], ["C", 0.625, 0.3928, -3.514, 0.0], ["C", 0.0912, 0.379, -2.782, 0.0], ["C", 0.5912, 0.121, -2.782, 0.0], ["C", 0.0435, 0.0596, -2.342, 0.0], ["C", 0.5435, 0.4404, -2.342, 0.0], ["C", 0.4951, 0.3243, -1.422, 0.0], ["C", 0.9951, 0.1757, -1.422, 0.0], ["C", 0.0049, 0.8243, 1.422, 0.0], ["C", 0.5049, 0.6757, 1.422, 0.0], ["C", 0.4565, 0.5596, 2.342, 0.0], ["C", 0.9565, 0.9404, 2.342, 0.0], ["C", 0.4088, 0.879, 2.782, 0.0], ["C", 0.9088, 0.621, 2.782, 0.0], ["C", 0.375, 0.6072, 3.514, 0.0], ["C", 0.875, 0.8928, 3.514, 0.0], ["C", 0.355, 0.7715, 3.748, 0.0], ["C", 0.855, 0.7285, 3.748, 0.0], ["C", 0.3628, 0.3166, 4.397, 0.0], ["C", 0.8628, 0.1834, 4.397, 0.0], ["C", 0.3034, 0.4883, 4.494, 0.0], ["C", 0.8034, 0.0117, 4.494, 0.0], ["O", 0.3025, 0.0313, -5.311, 0.0], ["O", 0.8025, 0.4687, -5.311, 0.0], ["O", 0.1975, 0.5313, 5.311, 0.0], ["O", 0.6975, 0.9687, 5.311, 0.0], ["N", 0.0224, 0.3327, -1.612, 0.03], ["N", 0.5224, 0.1673, -1.612, -0.03], ["N", 0.3679, 0.8387, -1.282, 0.01], ["N", 0.8679, 0.6613, -1.282, -0.01], ["N", 0.2943, 0.7217, -0.945, 0.0], ["N", 0.7943, 0.7783, -0.945, 0.0], ["N", 0.2297, 0.6001, -0.641, -0.01], ["N", 0.7297, 0.8999, -0.641, 0.01], ["N", 0.2703, 0.1001, 0.641, 0.01], ["N", 0.7703, 0.3999, 0.641, -0.01], ["N", 0.2057, 0.2217, 0.945, 0.0], ["N", 0.7057, 0.2783, 0.945, 0.0], ["N", 0.1321, 0.3387, 1.282, -0.01], ["N", 0.6321, 0.1613, 1.282, 0.01], ["N", 0.4776, 0.8327, 1.612, -0.03], ["N", 0.9776, 0.6673, 1.612, 0.03], ["H", 0.1827, 0.7496, -5.261, 0.0], ["H", 0.6827, 0.7504, -5.261, 0.0], ["H", 0.203, 0.3127, -4.669, 0.0], ["H", 0.703, 0.1873, -4.669, 0.0], ["H", 0.4976, 0.6924, -4.324, 0.0], ["H", 0.9976, 0.8076, -4.324, 0.0], ["H", 0.1899, 0.7643, -3.481, 0.0], ["H", 0.6899, 0.7357, -3.481, 0.0], ["H", 0.1044, 0.5075, -2.919, 0.0], ["H", 0.6044, 0.9925, -2.919, 0.0], ["H", 0.0222, 0.9341, -2.117, 0.0], ["H", 0.5222, 0.5659, -2.117, 0.0], ["H", 0.4339, 0.3589, -0.493, 0.0], ["H", 0.9339, 0.1411, -0.493, 0.0], ["H", 0.0661, 0.8589, 0.493, 0.0], ["H", 0.5661, 0.6411, 0.493, 0.0], ["H", 0.4778, 0.434, 2.117, 0.0], ["H", 0.9778, 0.0659, 2.117, 0.0], ["H", 0.3956, 0.0075, 2.919, 0.0], ["H", 0.8956, 0.4925, 2.919, 0.0], ["H", 0.3101, 0.2643, 3.481, 0.0], ["H", 0.8101, 0.2357, 3.481, 0.0], ["H", 0.0024, 0.1924, 4.324, 0.0], ["H", 0.5024, 0.3076, 4.324, 0.0], ["H", 0.297, 0.8127, 4.669, 0.0], ["H", 0.797, 0.6873, 4.669, 0.0], ["H", 0.3173, 0.2496, 5.261, 0.0], ["H", 0.8173, 0.2504, 5.261, 0.0]], "relaxed_in": "r²SCAN+rVV10"}, "bulk_crystal": {"cell": {"a": 11.478, "b": 8.32, "c": 7.804, "beta": 94.16}, "sites": [["Co", "2a", 0, 0, 0], ["C", "4e", 0.1237, 0.1761, 0.5202], ["C", "4e", 0.2035, 0.0583, 0.4837], ["C", "4e", 0.2436, 0.1242, 0.9321], ["C", "4e", 0.3069, 0.1028, 0.4143], ["C", "4e", 0.328, 0.2336, 0.8914], ["C", "4e", 0.3732, 0.6921, 0.909], ["C", "4e", 0.3929, 0.52, 0.8626], ["O", "4e", 0.4757, 0.021, 0.2831], ["N", "4e", 0.0552, 0.6008, 0.2771], ["N", "4e", 0.0813, 0.7223, 0.215], ["N", "4e", 0.1107, 0.661, 0.6445], ["N", "4e", 0.1412, 0.1677, 0.9915], ["H", "4e", 0.0423, 0.1434, 0.5729], ["H", "4e", 0.1831, 0.5664, 0.0057], ["H", "4e", 0.2561, -0.0037, 0.915], ["H", "4e", 0.2906, 0.7325, 0.8443], ["H", "4e", 0.3651, 0.7044, 0.047], ["H", "4e", 0.4078, 0.1917, 0.84], ["H", "4e", 0.4442, 0.7333, 0.3692]], "relaxed_in": "r²SCAN+rVV10", "starting_structure": "a measured one from the Crystallography Open Database"}}, "ground_state": {"method": "r²SCAN+rVV10", "program": "dft", "energy_above_hull_meV_per_atom": 288, "magnetic_order": "antiferromagnetic"}, "notes_on_the_results": {"notes": ["Where the edges lie is less sure than the gap, since other valleys may come close.", "In HSE06, by the DFT code, at the same positions and without spin–orbit coupling, the layer's gap is 2.78 eV. The crystal's gap in HSE06 is 2.65 eV."]}, "run_times": {"this_property": ["r²SCAN+rVV10 single point, 13 runs (78 atoms, spin-polarised): from 30 s to 49 s (both of those: 3×3×3 k-mesh) on 16 vCPUs, summing to 8.0 min.", "r²SCAN+rVV10 relaxation in a fixed cell, 8 runs (78 atoms, spin-polarised): from 63 s (3×3×3 k-mesh, 10 steps) to 1.7 min (9 k-points, cell with vacuum, 13 steps) on 16 vCPUs, summing to 11 min.", "r²SCAN+rVV10 single point with band energies, 2 runs (78 atoms, 9 k-points, spin-polarised, cell with vacuum): 60 s (bands at 18 k-points) and 1.9 min (bands at 54 k-points) on 16 vCPUs (AMD EPYC).", "HSE06 single point with band energies, 2 runs (78 atoms, bands at 4 k-points, spin-polarised): 1.9 min (12 k-points) and 2.8 min (4 k-points, cell with vacuum) on 32 vCPUs (AMD EPYC).", "Together these used 8.4 vCPU-hours."]}}